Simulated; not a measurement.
{"material": "amorphous SiO₂/largely crystalline HfO₂ with an oxide layer of 75% Ge and 25% Sr", "family": "dipole layers between amorphous silica and largely crystalline hafnia", "design": {"dopant": "Ge", "codopant": "Sr", "share": 25}, "added_cations_1e14_per_cm2": {"Ge": 5.44, "Sr": 1.81}, "method": "Learned potentials made this structure. NEP89 quenched the two films, and PET-MAD relaxed them, and then, with every mass set to 25 u, melted the middle of the stack at 5000 K, held it at 3200 K for 4.5 ps, cooled it to 1400 K in 9 ps and then to 100 K, and relaxed it. r²SCAN at 500 eV (PAW, Γ point, dipole correction) then relaxed it for up to 12 steps, towards 0.12 eV/Å. Atoms tagged 0 stayed where the potentials put them, and those tagged 2 moved as one body. The undoped stacks' and crystalline oxides' values were calculated beforehand in the DFT code, with the same PAW files. A threshold shift is the vacuum step of a blank, which is the same stack with a layer of HfO₂, less this stack's.", "check_against_measurements": "This method missed its check: for six elements, differences between mean shifts were 0.32 V off, where 0.25 was allowed and predicting no change gives 0.44. That supports a large change's direction, and not its size. The other quantities are unchecked. No measured shift was compared for Ge. Measured with Sr alone, in other stacks: the most negative of five caps of unknown dose (Kirsch et al., Applied Physics Letters, 2008), whose shifts were 0.25 to 0.6 V in size (Sivasubramani et al., VLSI Symposium 2007).", "limits": "There is no silicon channel, gate metal or fixed charge, and the layer was put at the interface by hand. The potentials have no explicit long-range electrostatics. PET-MAD's energies favour large dipoles more than r²SCAN's do, so it probably exaggerates differences between layers. The slab's free faces can set its gap. The melt's height is fixed by an assumed volume for each oxide, which the added thickness mostly repeats.", "note": "This is one small glass. Its step scatters from glass to glass by 0.6 to 1.2 V, depending on the layer, so only the mean of many is a prediction. A state's shares are as the DFT code divides it among the atoms, and another division would give other shares.", "zero_of_the_shifts": "The blank only adds HfO₂ to HfO₂, which should shift nothing, yet its vacuum step lies 0.26 ± 0.05 V from that of the stack with no layer, for an unknown cause. So the zero of these shifts is unsure by about that much, and those from the blank were mostly more negative than the measured ones.", "threshold_shift_of_all_cells_V": {"mean": -0.5, "standard_error": 0.07, "cells": 128, "mean_from_the_stack_with_no_layer": -0.235}, "r2SCAN": {"vacuum_step_hafnia_less_silica_eV": -1.255, "slab_gap_eV": 3.936, "highest_filled_state_shares": {"Si": 0.0, "O": 0.96, "Hf": 0.02, "Ge": 0.01, "Sr": 0.0}, "lowest_empty_state_shares": {"Si": 0.04, "O": 0.57, "Hf": 0.12, "Ge": 0.24, "Sr": 0.02}, "threshold_shift_V": -0.827, "largest_force_left_eV_per_angstrom": 0.107, "dopants": {"Ge": {"effective_coordination_number": 4.4, "oxygen_bond_angstrom": 1.798, "share_of_its_oxygens_on_Si": 0.27, "share_of_its_oxygens_on_Hf": 0.45}, "Sr": {"effective_coordination_number": 5.94, "oxygen_bond_angstrom": 2.575, "share_of_its_oxygens_on_Si": 0.23, "share_of_its_oxygens_on_Hf": 0.46}}, "Si_O_Si_bridges": 44, "oxygens_on_one_Si": 8, "O_O_bonds": 0}, "structure_from_the_learned_potentials": {"cell_angstrom": [10.5, 10.5, 29.0], "elements": "Si Si Si O O Si O Si O O O O O Si O Si O Si O O O Si O O Si O O O O O Si Si Si O Si Si O Si O O O O Si O Si O O O O O Si Si O O O Si Si O O O Si O O Si O O O O O O O O Hf O O O Hf O O O O O O O O O O O Hf Hf O O O O Hf O Hf Hf Hf Hf Hf O O O O Hf O Hf O Hf Hf O O O O Hf O O Hf O Hf Hf Hf O O Hf Hf O Hf Hf O O O O Hf O O O O O O O O O Ge Ge O Ge O O Ge O O Sr Sr O O O Ge Ge O O O O O O", "tags": "1000001001111010101000100000111111001100000110100011111111101111011010001222122122122221111112211121212112121222112111222112211122122121112212211111111111111111111111", "positions_angstrom": [[3.599, 6.04, 11.814], [4.351, 6.326, 8.775], [2.448, 8.462, 7.926], [2.838, 4.144, 6.086], [7.627, 9.33, 5.228], [5.653, 1.527, 7.675], [4.984, 0.928, 9.005], [7.677, 0.293, 5.922], [6.146, 0.677, 6.356], [3.145, 10.399, 10.816], [3.712, 4.412, 11.976], [3.992, 6.499, 10.335], [10.264, 8.017, 16.428], [7.079, 5.138, 6.028], [9.38, 8.191, 12.512], [1.261, 4.443, 6.336], [10.41, 10.233, 11.148], [0.442, 7.311, 6.276], [5.381, 9.267, 10.281], [1.574, 8.473, 6.542], [0.241, 3.421, 5.534], [9.214, 2.897, 5.851], [8.97, 5.426, 12.207], [8.537, 1.519, 5.192], [8.112, 7.9, 5.858], [5.745, 7.101, 8.616], [7.882, 7.853, 7.479], [10.353, 6.924, 7.727], [9.59, 4.081, 9.895], [7.721, 9.969, 11.384], [0.009, 7.594, 9.209], [9.158, 9.19, 11.235], [9.206, 5.503, 10.597], [0.025, 6.396, 10.279], [7.291, 6.694, 8.468], [4.309, 4.074, 6.764], [6.174, 8.445, 12.69], [6.148, 9.674, 11.664], [3.362, 9.729, 8.274], [4.557, 2.524, 7.076], [8.149, 4.062, 5.466], [8.451, 0.153, 7.34], [8.473, 1.536, 8.208], [9.278, 8.52, 9.747], [4.196, 10.174, 9.598], [7.405, 5.312, 7.62], [1.4, 8.402, 9.176], [3.285, 7.091, 7.84], [7.002, 2.208, 8.278], [9.685, 7.836, 5.424], [6.503, 8.135, 14.238], [1.091, 2.021, 13.161], [7.925, 6.251, 9.898], [1.975, 6.056, 12.122], [0.473, 1.542, 14.536], [10.285, 1.244, 10.549], [3.518, 0.143, 12.389], [8.878, 1.257, 9.742], [10.484, 2.045, 11.944], [4.376, 4.826, 8.199], [2.054, 4.416, 11.981], [8.168, 6.399, 18.182], [1.64, 4.044, 10.485], [0.589, 3.638, 9.34], [0.984, 4.418, 7.955], [7.25, 9.407, 14.902], [2.548, 1.356, 12.821], [9.368, 2.627, 7.449], [10.133, 6.038, 14.676], [7.318, 6.586, 5.294], [1.026, 5.926, 5.698], [5.529, 4.662, 5.838], [1.359, 10.041, 19.604], [3.82, 6.466, 21.986], [6.307, 1.22, 23.745], [3.82, 9.965, 21.988], [6.583, 2.977, 19.649], [6.349, 6.466, 21.788], [1.102, 6.462, 21.809], [5.293, 4.665, 20.123], [6.306, 4.717, 23.742], [3.508, 1.212, 23.806], [7.96, 9.679, 17.959], [8.747, 8.214, 23.808], [1.062, 4.712, 23.765], [6.307, 8.222, 23.738], [9.076, 2.959, 21.994], [7.995, 3.109, 18.191], [6.616, 9.847, 19.685], [3.856, 8.072, 18.507], [7.784, 8.221, 19.932], [0.146, 4.739, 20.162], [5.363, 6.521, 18.228], [6.349, 9.973, 21.784], [2.359, 6.463, 23.389], [0.017, 10.166, 18.08], [1.377, 6.565, 19.558], [9.201, 4.667, 18.686], [10.194, 1.211, 22.289], [9.2, 1.286, 18.356], [7.6, 9.964, 23.373], [5.206, 8.294, 20.144], [1.104, 9.964, 21.808], [5.27, 3.373, 17.965], [2.511, 1.206, 19.684], [2.358, 2.961, 23.388], [7.79, 4.726, 20.117], [10.191, 4.71, 22.291], [10.475, 8.125, 19.894], [7.6, 6.464, 23.375], [2.358, 9.963, 23.389], [9.076, 9.962, 21.992], [5.4, 9.842, 17.998], [2.649, 2.246, 17.066], [6.351, 2.962, 21.786], [1.311, 2.86, 19.713], [2.843, 9.942, 17.902], [10.45, 1.184, 20.167], [7.599, 2.96, 23.375], [3.507, 8.213, 23.805], [4.938, 4.715, 22.269], [3.979, 1.099, 18.165], [6.712, 6.512, 19.706], [1.104, 2.957, 21.806], [3.822, 2.964, 21.99], [9.302, 8.121, 18.206], [6.929, 0.027, 16.434], [1.282, 4.718, 15.91], [4.937, 8.217, 22.267], [4.939, 1.215, 22.269], [5.185, 1.289, 19.914], [1.063, 8.214, 23.766], [8.746, 4.71, 23.806], [4.117, 3.473, 15.143], [10.192, 8.213, 22.291], [7.704, 1.131, 19.724], [10.463, 2.951, 18.168], [0.119, 6.002, 17.942], [1.063, 1.215, 23.766], [8.749, 1.21, 23.807], [8.513, 1.175, 16.436], [9.077, 6.463, 21.996], [3.506, 4.715, 23.804], [2.084, 7.588, 15.033], [5.586, 3.154, 16.086], [3.564, 7.895, 14.196], [1.385, 3.638, 13.212], [4.202, 4.953, 18.669], [2.473, 8.422, 19.977], [3.608, 5.164, 17.027], [2.774, 3.833, 16.266], [3.134, 9.466, 13.471], [7.503, 6.865, 14.248], [1.122, 10.013, 15.817], [9.452, 3.476, 15.153], [5.167, 0.318, 12.373], [4.267, 6.845, 13.008], [3.328, 6.289, 19.513], [9.088, 6.707, 13.464], [0.942, 6.597, 16.217], [0.721, 1.99, 9.418], [7.061, 3.628, 15.458], [2.827, 3.91, 19.258], [5.396, 1.366, 16.426], [5.078, 8.064, 15.111], [2.073, 7.334, 17.606]]}, "structure_after_r2SCAN": {"cell_angstrom": [10.5, 10.5, 29.0], "elements": "Si Si Si O O Si O Si O O O O O Si O Si O Si O O O Si O O Si O O O O O Si Si Si O Si Si O Si O O O O Si O Si O O O O O Si Si O O O Si Si O O O Si O O Si O O O O O O O O Hf O O O Hf O O O O O O O O O O O Hf Hf O O O O Hf O Hf Hf Hf Hf Hf O O O O Hf O Hf O Hf Hf O O O O Hf O O Hf O Hf Hf Hf O O Hf Hf O Hf Hf O O O O Hf O O O O O O O O O Ge Ge O Ge O O Ge O O Sr Sr O O O Ge Ge O O O O O O", "tags": "1000001001111010101000100000111111001100000110100011111111101111011010001222122122122221111112211121212112121222112111222112211122122121112212211111111111111111111111", "positions_angstrom": [[3.662, 6.195, 11.824], [4.351, 6.326, 8.775], [2.448, 8.462, 7.926], [2.838, 4.144, 6.086], [7.627, 9.33, 5.228], [5.653, 1.527, 7.675], [4.994, 0.934, 8.999], [7.677, 0.293, 5.922], [6.146, 0.677, 6.356], [3.174, 10.472, 10.779], [3.754, 4.569, 11.993], [3.994, 6.579, 10.314], [10.57, 8.544, 16.181], [7.079, 5.138, 6.028], [9.419, 8.332, 12.417], [1.261, 4.443, 6.336], [10.489, 10.3, 11.059], [0.442, 7.311, 6.276], [5.398, 9.279, 10.261], [1.574, 8.473, 6.542], [0.241, 3.421, 5.534], [9.214, 2.897, 5.851], [9.001, 5.561, 12.256], [8.537, 1.519, 5.192], [8.112, 7.9, 5.858], [5.745, 7.101, 8.616], [7.882, 7.853, 7.479], [10.353, 6.924, 7.727], [9.63, 4.14, 9.956], [7.781, 10.079, 11.242], [0.018, 7.62, 9.193], [9.21, 9.293, 11.134], [9.221, 5.571, 10.637], [0.033, 6.461, 10.298], [7.291, 6.694, 8.468], [4.309, 4.074, 6.764], [6.216, 8.743, 12.715], [6.218, 9.843, 11.558], [3.362, 9.729, 8.274], [4.557, 2.524, 7.076], [8.149, 4.062, 5.466], [8.451, 0.153, 7.34], [8.473, 1.536, 8.208], [9.301, 8.588, 9.669], [4.212, 10.175, 9.572], [7.405, 5.312, 7.62], [1.416, 8.41, 9.176], [3.285, 7.091, 7.84], [7.002, 2.208, 8.278], [9.685, 7.836, 5.424], [6.65, 8.483, 14.244], [1.224, 2.177, 13.065], [7.945, 6.287, 9.9], [2.035, 6.227, 12.102], [0.72, 1.693, 14.468], [10.351, 1.317, 10.514], [3.67, 0.415, 12.263], [8.935, 1.338, 9.731], [10.564, 2.108, 11.911], [4.376, 4.826, 8.199], [2.103, 4.595, 11.943], [8.652, 7.061, 17.935], [1.699, 4.165, 10.463], [0.617, 3.709, 9.366], [0.984, 4.418, 7.955], [7.414, 9.787, 14.802], [2.715, 1.656, 12.638], [9.368, 2.627, 7.449], [10.245, 6.39, 14.654], [7.318, 6.586, 5.294], [1.026, 5.926, 5.698], [5.529, 4.662, 5.838], [1.835, 10.7, 19.328], [4.31, 7.137, 21.685], [6.798, 1.891, 23.444], [4.31, 10.636, 21.687], [7.032, 3.642, 19.344], [6.84, 7.137, 21.487], [1.593, 7.133, 21.508], [5.75, 5.342, 19.812], [6.797, 5.388, 23.442], [3.998, 1.883, 23.505], [8.38, 10.336, 17.702], [9.237, 8.885, 23.508], [1.552, 5.384, 23.464], [6.798, 8.893, 23.437], [9.567, 3.63, 21.693], [8.424, 3.766, 17.878], [7.073, 10.507, 19.408], [4.303, 8.738, 18.199], [8.256, 8.884, 19.675], [0.582, 5.379, 19.878], [5.839, 7.184, 17.908], [6.839, 10.644, 21.483], [2.849, 7.134, 23.088], [0.443, 10.768, 17.82], [1.86, 7.219, 19.278], [9.636, 5.305, 18.402], [10.685, 1.882, 21.988], [9.637, 1.923, 18.056], [8.09, 10.635, 23.072], [5.684, 8.953, 19.836], [1.594, 10.635, 21.507], [5.68, 3.997, 17.674], [2.973, 1.884, 19.431], [2.849, 3.632, 23.087], [8.236, 5.37, 19.829], [10.682, 5.382, 21.99], [10.957, 8.77, 19.627], [8.09, 7.135, 23.074], [2.849, 10.634, 23.088], [9.567, 10.633, 21.691], [5.848, 10.524, 17.72], [3.063, 2.933, 16.888], [6.842, 3.633, 21.485], [1.762, 3.53, 19.396], [3.297, 10.617, 17.649], [10.911, 1.847, 19.858], [8.09, 3.631, 23.074], [3.997, 8.884, 23.504], [5.428, 5.386, 21.968], [4.427, 1.785, 17.916], [7.171, 7.17, 19.403], [1.594, 3.628, 21.506], [4.313, 3.635, 21.689], [9.728, 8.827, 17.978], [7.288, 0.633, 16.182], [1.688, 5.28, 15.626], [5.428, 8.888, 21.966], [5.43, 1.886, 21.968], [5.649, 1.956, 19.64], [1.553, 8.886, 23.465], [9.236, 5.381, 23.506], [4.484, 4.065, 14.867], [10.683, 8.884, 21.99], [8.161, 1.799, 19.427], [10.888, 3.579, 17.864], [0.631, 6.556, 17.688], [1.554, 1.886, 23.465], [9.24, 1.881, 23.506], [8.861, 1.787, 16.163], [9.567, 7.134, 21.696], [3.996, 5.386, 23.503], [2.213, 7.945, 14.707], [5.972, 3.766, 15.781], [3.786, 8.202, 14.077], [1.376, 3.818, 13.142], [4.656, 5.634, 18.359], [2.953, 9.09, 19.707], [4.041, 5.829, 16.72], [3.189, 4.474, 16.018], [3.403, 9.82, 13.44], [7.597, 7.185, 14.256], [1.653, 10.348, 15.675], [9.8, 3.846, 14.94], [5.302, 0.607, 12.117], [4.393, 7.059, 12.933], [3.816, 6.99, 19.207], [9.142, 6.922, 13.442], [1.214, 7.095, 15.989], [0.792, 2.071, 9.408], [7.434, 4.207, 15.11], [3.237, 4.659, 18.989], [5.773, 1.984, 16.124], [5.217, 8.389, 15.092], [2.472, 8.06, 17.311]]}, "run_times": ["melt and quench of 2 cells with the learned potential PET-MAD, 64 runs (166 atoms): 2,012 to 7,295 s each on 4 vCPUs (AMD EPYC, Intel Xeon).", "r²SCAN relaxation, 128 runs (166 atoms): 103 to 1,021 s each on 16 vCPUs (AMD EPYC, Intel Xeon).", "HSE06 single point, 4 runs (166 atoms): 735 to 802 s each on 16 vCPUs (AMD EPYC, Intel Xeon)."]}